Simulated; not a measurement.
{"formula": "Sb4Se3", "space_group": "R-3m", "property": "Seebeck coefficient against doping and temperature", "of": {"carriers": "holes"}, "method": {"name": "Boltzmann equation at a constant relaxation time, on HSE06's bands with spin–orbit coupling, as our own script fitted them to its levels and r²SCAN's", "program": "The DFT code and BoltzTraP2 26.3.1", "known_error": "In our tests on five undoped semimetals at 300 K, it had the wrong sign in two, and missed the measured coefficients by 8 to 79 μV/K, while it gave another, Fe₂VAl, a false gap of about 1 eV. In later tests with the DFT code on ScAs and WSi₂, whose bands overlap by over 1 eV, it had the right signs, and missed their small coefficients by up to 7 μV/K. In our tests on 16 doped crystals with gaps under 1 eV in r²SCAN, it missed 66 measured coefficients by 20 μV/K in the median, and nine in ten by under 70."}, "notes": ["BoltzTraP2 interpolated the bands from 504 k-points that symmetry leaves distinct, and misses further points near the edges by about 5 meV.", "The undoped values hang on the gap, and the coefficient above all on the assumption that electrons and holes have the same relaxation time.", "Each mass is that of one parabolic band with as many holes and the same conductivity or Seebeck coefficient. Those are of the holes alone, and count the undoped crystal's own among them.", "The values without an axis are for grains of all orientations side by side.", "While one sign of carrier conducts, the coefficient depends on how the relaxation time changes with energy, and not on its length. The second set of values has scattering in proportion to the density of states, which in doped crystals missed measurements by more, nearly always falling short, and sometimes had the wrong sign.", "Doping only moves the Fermi level in the static crystal's bands, which is crude at 10²¹ per cm³. Phonon drag and polarons are left out, and whether the crystal can be so doped or so heated isn't calculated."], "caution": "Some of these results are doubtful; see the notes after them.", "values": {"net_doping_per_cm3": [1e+18, 1e+19, 1e+20, 1e+21], "seebeck_coefficient_microvolt_per_K": {"300 K": [78, 147, 68, 5], "600 K": [33, 68, 119, 20], "900 K": [3, 17, 96, 40]}, "seebeck_coefficient_with_scattering_by_density_of_states_microvolt_per_K": {"300 K": [102, 87, 10, -14], "600 K": [60, 65, 34, -24], "900 K": [35, 37, 38, -22]}, "seebeck_coefficient_by_axis_microvolt_per_K": {"a": {"300 K": [62, 144, 69, 4], "600 K": [25, 61, 120, 19], "900 K": [2, 15, 96, 39]}, "c": {"300 K": [131, 157, 65, 9], "600 K": [59, 90, 116, 24], "900 K": [8, 21, 98, 42]}}, "conductivity_over_relaxation_time_1e18_per_ohm_m_s": {"300 K": [2.0, 3.7, 21, 71], "600 K": [7.2, 7.7, 18, 65], "900 K": [14, 14, 19, 59]}, "conductivity_over_relaxation_time_by_axis_1e18_per_ohm_m_s": {"a": {"300 K": [2.3, 4.1, 24, 81], "600 K": [8.3, 8.7, 21, 74], "900 K": [16, 16, 21, 68]}, "c": {"300 K": [1.4, 2.9, 16, 50], "600 K": [5.0, 5.5, 14, 47], "900 K": [10, 10, 14, 43]}}, "undoped_seebeck_coefficient_microvolt_per_K": {"300 K": 54, "600 K": 29, "900 K": 2}, "undoped_seebeck_coefficient_with_scattering_by_density_of_states_microvolt_per_K": {"300 K": 97, "600 K": 59, "900 K": 35}, "undoped_seebeck_coefficient_by_axis_microvolt_per_K": {"a": {"300 K": 37, "600 K": 21, "900 K": 1}, "c": {"300 K": 114, "600 K": 55, "900 K": 6}}, "undoped_conductivity_over_relaxation_time_1e18_per_ohm_m_s": {"300 K": 2.0, "600 K": 7.2, "900 K": 14}, "undoped_conductivity_over_relaxation_time_by_axis_1e18_per_ohm_m_s": {"a": {"300 K": 2.3, "600 K": 8.3, "900 K": 16}, "c": {"300 K": 1.3, "600 K": 5.0, "900 K": 10}}, "undoped_carriers_of_each_sign_per_cm3": {"300 K": 3.7e+18, "600 K": 1.9e+19, "900 K": 5.2e+19}, "fermi_level_below_the_valence_band_top_eV": {"300 K": [0.0, 0.03, 0.15, 0.38], "600 K": [0.01, 0.02, 0.12, 0.38], "900 K": [0.01, 0.02, 0.09, 0.36]}, "conductivity_mass_in_electron_masses": {"300 K": [0.082, 0.088, 0.13, 0.4], "600 K": [0.12, 0.13, 0.16, 0.43], "900 K": [0.18, 0.19, 0.21, 0.48]}, "seebeck_mass_in_electron_masses": {"300 K": [0.37, 0.39, 0.5, 0.17], "600 K": [0.48, 0.48, 0.55, 0.34], "900 K": [0.56, 0.56, 0.58, 0.45]}, "highest_power_factor_over_relaxation_time_1e10_W_per_m_K2_s": {"300 K": 11, "600 K": 27, "900 K": 30}, "doping_at_that_power_factor_per_cm3": {"300 K": 4e+19, "600 K": 1e+20, "900 K": 3e+20}, "seebeck_coefficient_at_that_power_factor_microvolt_per_K": {"300 K": 108, "600 K": 107, "900 K": 98}, "with_a_coefficient_of_at_least_100_microvolt_per_K": {"highest_power_factor_over_relaxation_time_1e10_W_per_m_K2_s": {"900 K": 30}, "doping_at_that_power_factor_per_cm3": {"900 K": 3e+20}, "seebeck_coefficient_at_that_power_factor_microvolt_per_K": {"900 K": 101}}, "gap_of_these_bands_eV": 0.04}, "structure": {"cell": {"a": 4.119, "c": 40.618}, "sites": [["Sb", "6c", 0, 0, 0.147], ["Sb", "6c", 0, 0, 0.2885], ["Se", "3a", 0, 0, 0], ["Se", "6c", 0, 0, 0.4153]], "relaxed_in": "r²SCAN+rVV10", "starting_structure": "a calculated one from the Alexandria database"}, "ground_state": {"method": "r²SCAN+rVV10", "program": "dft", "energy_above_hull_meV_per_atom": 21, "magnetic_order": "none"}, "notes_on_the_results": {"notes": ["The bands are r²SCAN's, corrected by a fit to HSE06's own levels at 44 k-points. Near the edges the fit misses a point that is left out of it by about 5 meV, on average.", "The bands have a gap of 0.04 eV, against a gap of 0.05 eV in r²SCAN with spin–orbit coupling. A narrow gap or an overlap can change much with the method, and these results with it. HSE06 was made self-consistent on a thin k-mesh, which can widen a narrow gap by about 0.05 eV.", "Within 0.3 eV of their top, the valence bands have maxima at a point near k = (0, 0.13, 0.12) (6 valleys) and at a point near k = (0.1, 0.1, 1.5) (6 valleys, 0.24 eV lower). Here k is in the reciprocal axes of the conventional cell. Valleys with a barrier of under 15 meV between them count as one.", "If the real crystal has a gap, even HSE06 may leave it too narrow or closed, since the structure was relaxed without one, which can move the bonds that set it.", "The undoped crystal's own electrons and holes change the coefficient by 10 μV/K or more up to 10¹⁹ per cm³ at 300 K, up to 10²⁰ at 600 K and up to 10²⁰ at 900 K, and the second set's often at heavier doping and lower temperature too. Those values hang on the gap, and on giving electrons and holes the same relaxation time.", "The highest power factor is sought among the dopings of 10¹⁷ to 10²¹ per cm³ that give the coefficient the carriers' own sign, and leave the Fermi level within 0.5 eV of the gap. At 900 K its coefficient is under 100 μV/K in size, so the carriers' own conduction of heat would leave a poor thermoelectric.", "The remaining notes are on the crystal's structure and ground state.", "The ground state's bands, in r²SCAN+rVV10, touch or overlap only slightly, and that functional can close a real gap."]}, "run_times": {"this_property": ["r²SCAN single point, 3 runs (7 atoms): from 7 s (64 k-points) to 16 s (432 k-points) on 4 vCPUs (AMD EPYC), summing to 35 s.", "r²SCAN single point with band energies, 4 runs (7 atoms, 128 k-points): from 13 s (bands at 57 k-points) to 18 s (bands at 89 k-points) on 4 vCPUs (AMD EPYC), summing to 60 s.", "r²SCAN single point with band energies (7 atoms, 128 k-points, bands at 442 k-points): 13 s on 16 vCPUs (AMD EPYC).", "r²SCAN+SOC single point with band energies, 8 runs (7 atoms, 98 k-points): from 12 s (bands at 28 k-points) to 66 s (bands at 107 k-points) on 16 vCPUs (AMD EPYC), summing to 3.2 min.", "r²SCAN+SOC single point with band energies (7 atoms, 98 k-points, bands at 4 k-points): 16 s on 4 vCPUs (AMD EPYC).", "Gaussian-process model of a hybrid's correction to the bands, 3 runs: 1 to 2 s each on 4 vCPUs (Intel Xeon), summing to 5 s.", "HSE06+SOC single point with band energies, 2 runs (7 atoms, 16 k-points, light settings): 2.3 min (bands at 22 k-points) and 2.8 min (bands at 18 k-points) on 16 vCPUs (AMD EPYC).", "BoltzTraP2, band interpolation and Boltzmann transport (7 atoms, 7 bands, 504 irreducible k-points): 12 s on 4 vCPUs (Intel Xeon).", "BoltzTraP2, band interpolation and search for valleys (7 atoms, 7 bands, 504 irreducible k-points): 12 s on 4 vCPUs (Intel Xeon).", "Together these used 2.4 vCPU-hours."]}}